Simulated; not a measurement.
{"formula": "TaNi3", "space_group": "Pmmn", "property": "surface energy and work function", "of": {"face": "(0 1 0)", "termination": "half a plane of Ni, with TaNi at 1.27 Å beneath it as cut"}, "method": {"name": "r²SCAN on a slab", "program": "dft", "known_error": "In our r²SCAN tests, work functions were 0.2 eV too low on average and up to 0.7 (37 faces of 16 crystals), and five elements' mean surface energies within 21% of measurement; compounds' are untested."}, "notes": ["The slab has no spin, so any moment that Ni would take up at the face is left out.", "The surface stress is rough: in our test on one face of a metal, it went from 0.8 to 1.9 N/m with the mesh and the thickness.", "The cut leaves half of one plane on each side, and a face that ends in a whole plane can have very different values.", "The cut breaks 31.7 Ni–Ni (2.49 to 2.68 Å) and 31.7 Ta–Ni (2.53 to 2.61 Å) bonds per nm², for the two new faces together.", "The slab is bare and stoichiometric. A learned potential (PET-OMat) chose its cut and starting positions, from which r²SCAN relaxed it. A reconstruction may have been missed, and no other thickness was tried.", "The values leave out spin–orbit coupling."], "values": {"surface_energy_J_per_m2": 2.88, "work_function_eV": 4.5, "tensile_surface_stress_averaged_over_directions_N_per_m": 2.3, "outer_atoms_move_out_from_slab_middle_A": {"Ni": -0.21}}, "structure": {"origin_choice": 2, "cell": {"a": 4.206, "b": 5.06, "c": 4.506}, "sites": [["Ta", "2a", 0.25, 0.25, 0.1506], ["Ni", "2b", 0.25, 0.75, 0.1817], ["Ni", "4e", 0.25, 0.0006, 0.6582]], "relaxed_in": "r²SCAN", "starting_structure": "a measured one from the Crystallography Open Database", "slab": {"atoms": 48, "thickness_A": 15.2, "surface_cell": {"a": 4.21, "b": 9.01, "gamma": 90.0}}}, "ground_state": {"method": "r²SCAN", "program": "dft", "energy_above_hull_meV_per_atom": 0, "magnetic_order": "none"}, "notes_on_the_results": {"notes": ["Another cut of this face gives 2.94 J/m², as the mean of its two sides."]}, "run_times": {"this_property": ["The learned potential PET-OMat, first guess at the structure, which DFT may not use (8 atoms): 10 s on 4 vCPUs (AMD EPYC).", "The learned potential PET-OMat, screening and relaxations of candidate slabs, 3 runs (at most 112 atoms): from 23 s (1 face) to 1.7 min (12 faces) on 16 vCPUs (AMD EPYC), summing to 2.8 min.", "r²SCAN relaxation in a fixed cell, 4 runs (cell with vacuum): from 24 s (24 atoms, 72 k-points, 5 steps) to 77 s (48 atoms, 36 k-points, 5 steps) on 16 vCPUs (AMD EPYC), summing to 2.9 min.", "r²SCAN single point, 8 runs: from 11 s (8 atoms, 2,145 k-points) to 79 s (48 atoms, 78 k-points, cell with vacuum) on 16 vCPUs (AMD EPYC), summing to 4.2 min.", "Together these used 2.7 vCPU-hours.", "These runs were for 4 cuts of its faces together."]}}